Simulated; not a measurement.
{"formula": "Sc4CoZn", "space_group": "F-43m", "property": "orbital make-up of the electronic states", "method": {"name": "r²SCAN, with Löwdin's projections of the states", "program": "our DFT code", "known_error": "In our tests on 61 crystals, our DFT code and VASP agreed within 0.05 eV on a centre and 1 point on a share nine times in ten, but another choice of orbitals often changes a share by 10 to 60% of itself, and typically moves a centre by 0.1 eV, or by 0.3 for an early metal's d and 0.7 for a metal's p."}, "notes": ["Our DFT code projects the states on free atoms' orbitals, made orthogonal by Löwdin's method, and our own script averages over energy, so counts and shares are approximate.", "A shell's centre is the mean energy of the middle 80% of its filled states, over all its element's atoms, and its marks are the means around their 10% and 90% points. Its count includes its share of the bonds, so a formally empty shell has one too.", "In our tests against measurement (in arXiv:1505.05245 and arXiv:2007.11150), r²SCAN put the d states of Zn and Cd 1.6 to 3.2 eV too high.", "Energies are from the Fermi level, and states are counted down to −12 eV, or −17 for Sc 3d and Zn 3d. A shell may have gaps between its marks, so its centre is a mean and needn't be a level. Weight in a distant band can pull a mark far out, and the centre too.", "Densities of states are of both spins, and are converged to about 5%, except beside narrow peaks and in dips. Those at the Fermi level are averaged over about 0.1 eV, so beside a steep edge they take in its tail.", "The rest of the states lies in shells that aren't named, such as most elements' outer s, or in no orbital, as between the atoms. Most metals' empty p shells aren't projected on, so their neighbours' counts and shares take in part of that weight.", "The d shell of Sc is wide enough to take in part of the neighbours' states, so its weight in the filled states and at the Fermi level can be too high.", "The remaining notes are on the crystal's structure and ground state.", "r²SCAN puts the magnetic metals Cr, Fe and Co too low in energy beside many of their compounds, so one that has been made can seem unstable, most of all where that element is among its competing phases."], "caution": "The crystal's structure or ground state is in some doubt; see the notes after the results.", "values": {"filled_shells": {"Sc 3d": {"electrons_per_atom": 2.0, "centre_eV": -1.29, "lower_mark_eV": -2.9, "upper_mark_eV": -0.2}, "Co 3d": {"electrons_per_atom": 8.0, "centre_eV": -1.7, "lower_mark_eV": -2.3, "upper_mark_eV": -1.0}, "Zn 3d": {"electrons_per_atom": 9.9, "centre_eV": -7.12, "lower_mark_eV": -7.4, "upper_mark_eV": -6.9}}, "states_at_the_fermi_level_per_eV_per_atom": 0.81, "mean_states_per_eV_per_atom_in_ranges_from_the_fermi_level": {"−1.5 to 0 eV": 0.96, "−0.3 to 0 eV": 0.84, "0 to 0.3 eV": 1.04, "0 to 1.5 eV": 0.98}, "shares_at_the_fermi_level_percent": {"Sc 3d": 72, "Co 3d": 7, "the rest": 21}, "states_at_the_fermi_level_per_eV_per_atom_of_its_element": {"Sc 3d": 0.88, "Co 3d": 0.33, "Zn 3d": 0.014}}, "structure": {"cell": {"a": 12.304}, "sites": [["Sc", "16e", 0.1014, 0.1014, 0.1014], ["Sc", "24f", 0.3118, 0, 0], ["Sc", "24g", 0.559, 0.25, 0.25], ["Co", "16e", 0.8919, 0.8919, 0.8919], ["Zn", "16e", 0.3276, 0.3276, 0.3276]], "relaxed_in": "r²SCAN", "starting_structure": "a calculated one from the Alexandria database"}, "ground_state": {"method": "r²SCAN", "program": "our DFT code", "energy_above_hull_meV_per_atom": 28, "magnetic_order": "antiferromagnetic", "kind_of_order_is_decided_in_this_method": false}, "notes_on_the_results": {"notes": ["Within 1.5 eV of the Fermi level the density of states, per eV and atom and averaged over about 0.1 eV, is highest (1.54) at the upper end of that range. Within 1.5 eV of the Fermi level it is lowest (0.36) at −0.95 eV.", "The remaining notes are on the crystal's structure and ground state.", "The magnetic order is undecided, since the lowest states are too close to rank with confidence. DFT often gives a metal weak moments that the real one lacks, so this one's may not be real."]}, "run_times": {"this_property": ["Our DFT code, r²SCAN single point with density of states (48 atoms, 48 k-points, 384-point k-mesh for the density of states, spin-polarised): 15 min on 16 vCPUs (AMD EPYC)."]}}